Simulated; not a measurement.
{"series": "Guests making the same hops into vacancies of amorphous Ta₂N, in which only the guest changes", "guest": "Nb", "host": "amorphous Ta₂N", "what": "One Nb atom on a site of Ta, hopping into a vacancy of that site's element beside it. A real glass needn't diffuse by vacancies, which can close up, above all when it's warm.", "method": "Plane-wave PAW DFT in our DFT code, in neutral cells at the host's own lattice, with a Gaussian smearing of 0.1 eV and no vibrational terms. r²SCAN relaxed the atoms to about 0.025 eV/Å, and ran climbing-image elastic bands to 0.06, at the one k-point (¼, ¼, ¼) and without the program's default test that a top has only one unstable direction. Its energies are single points with a search for lower electronic states, on a shifted 2×2×2 mesh, with a smooth cutoff centred on 510 eV, and are extrapolated to no smearing. PBEsol and RPBE have the same structures, scaled to the host's volume in that functional, with no relaxation or search of their own, so a very low barrier can come out negative. They start from r²SCAN's state, or for a foreign guest from V to Ni afresh, with a moment on it.", "search": "The learned potential PET-MAD-S 1.6 tried 24 random vacancies, each with up to three of its nearest like atoms. 23 stayed open at both ends of a hop with a barrier, and each took its easiest such hop. r²SCAN ran 12 of them for the host's own atom, and these are among those that it confirmed. So they aren't a fair sample of all its sites, and probably favour that atom over a guest. A guest starts from that atom's band. The potential also relaxed three bowed paths for it, and r²SCAN ran the lowest that went another way, if that was about as low. Other neighbours' hops, and the vacancy's way back round the guest, weren't tried.", "definitions": "The substitution energy is that of exchanging a host atom for the guest, with both elements as reservoirs. It and the binding count from any lower state to which the host relaxed once its atom was put back (host_settled_by_eV). A vacancy's formation energy is against its own element too. The binding is positive where the guest makes the vacancy cheaper to form. The barrier is the path's top over its start. The activation over the host's own atom is the guest's barrier, less that atom's on the same hop and less the binding. An element's reference is its crystal, relaxed in each functional: body-centred cubic Nb; body-centred cubic Ta. A rate is (kT/h) exp(−barrier/kT), with that prefactor assumed, for a guest that is already at the start. It ignores the hop back, and so is no rate of diffusion. Neighbours lie within 0.45 Å of the sum of the two covalent radii. Charges and volumes are Bader's, and are null where the program warned of unstable basins at or beside the guest, and for Be, whose charges proved erratic. Moments are Hirshfeld's, and in a host that is otherwise no magnet a small one on the cell alone may be an artefact. atoms_near lists those within 3.6 Å of the guest, by their x, y and z from it in Å. band is at the one k-point, and gives each image's distance of the guest from its start in Å, and its energy in eV. Of the other bands, an unfinished one was usually stopped as too high, so its top is no saddle, and one to no well ends under 0.05 eV below its top. band's_warnings are the program's own codes. estimated_change_at_a_relaxed_volume_eV comes from the pressures and the bulk modulus, and isn't included in any value.", "lab_check": "This sort of host hasn't been checked. In metallic glasses, changes between guests in the main method's mean activation over the host's own atom missed those in measured activation energies of diffusion by 105% of their size.", "known_errors": "Sites differ, and one guest's barriers in one host scatter by a median 60% of their mean. A missed path leaves a barrier too high. Twice as many bowed paths from another seed moved 48 barriers by a mean of 0.000 eV (0.0% of their mean size). Going from the one k-point to the mesh moved 1309 barriers of voids and vacancies by a mean of 0.05 eV (5% of their mean size), and a 3×3×3 mesh then moved 16 voids' barriers by a mean of 0.02 eV (1% of their mean size). VASP's r²SCAN, on the same structures, differed from 23 barriers by a mean of 0.005 eV (0.5% of their mean size). The test of a top's order left 13 voids' barriers unchanged, 12 of them in metallic glasses. Three more, in trial cells of nitrides, gave no comparison, as the repeat found a lower start. No larger cell was tried.", "the_host": {"cells": "3 periodic cells with no surface, chosen from four or five for a low energy and no strong Bragg peak, though so small a cell can be partly ordered or demixed. Learned potentials quenched them from the melt (NEP89, under 1 GPa, at about 600 K/ps; PET-MAD-S 1.6 at about 3000 K/ps), with springs to keep hot anions from pairing. The learned PET-MAD-S 1.6 annealed each briefly and kept whichever of 460 or more local disturbances, swaps of unlike atoms among them, lowered it, and r²SCAN relaxed it to about zero stress. Such a glass can still settle further, and a deposited film can be more porous, less pure or crystalline.", "atoms_in_a_cell": {"N": 36, "Ta": 72}, "in_r²SCAN_without_spin": {"density_g_cm3": 14.87, "one_cell's_rough_bulk_modulus_GPa": 240, "states_at_the_Fermi_level_per_eV_and_atom": 0.42, "mean_Bader_charges_e": {"N": -1.76, "Ta": 0.88}}}, "over_the_hops": {"on_Ta_sites": {"substitution_energy_eV": {"count": 4, "mean": {"r²SCAN": -0.09, "PBEsol": -0.09, "RPBE": -0.1}, "r²SCAN's_range": [-0.12, -0.08], "r²SCAN's_standard_error": 0.01, "methods'_agreement_beyond_0.05_eV": {"on_each_member's_sign": {"agree": 4, "disagree": 0}, "on_each_pair's_order": {"agree": 0, "disagree": 0, "too_close_to_tell": 6}}}, "binding_to_the_vacancy_eV": {"count": 3, "mean": {"r²SCAN": 0.08, "PBEsol": 0.09, "RPBE": 0.06}, "r²SCAN's_range": [0.03, 0.13], "r²SCAN's_standard_error": 0.03, "methods'_agreement_beyond_0.05_eV": {"on_each_member's_sign": {"agree": 1, "disagree": 0, "too_close_to_tell": 2}, "on_each_pair's_order": {"agree": 1, "disagree": 0, "too_close_to_tell": 2}}}, "barrier_eV": {"count": 4, "mean": {"r²SCAN": 0.57, "PBEsol": 0.64, "RPBE": 0.59}, "r²SCAN's_range": [0.25, 1.0], "r²SCAN's_standard_error": 0.17, "methods'_agreement_beyond_0.05_eV": {"on_each_member's_sign": {"agree": 4, "disagree": 0}, "on_each_pair's_order": {"agree": 5, "disagree": 0, "too_close_to_tell": 1}}}, "activation_over_the_host's_own_atom_eV": {"count": 3, "mean": {"r²SCAN": -0.16, "PBEsol": -0.15, "RPBE": -0.14}, "r²SCAN's_range": [-0.18, -0.15], "r²SCAN's_standard_error": 0.01, "methods'_agreement_beyond_0.05_eV": {"on_each_member's_sign": {"agree": 3, "disagree": 0}, "on_each_pair's_order": {"agree": 0, "disagree": 0, "too_close_to_tell": 3}}}}}, "hops": [{"hop": 1, "cell": 1, "between_sites_of": "Ta", "barrier_eV": {"r²SCAN": 0.25, "PBEsol": 0.36, "RPBE": 0.31}, "end_over_start_eV": {"r²SCAN": -1.15, "PBEsol": -0.92, "RPBE": -1.01}, "substitution_energy_eV": {"r²SCAN": -0.1, "PBEsol": -0.09, "RPBE": -0.1}, "binding_to_the_vacancy_eV": {"r²SCAN": 0.13, "PBEsol": 0.11, "RPBE": 0.13}, "activation_over_the_host's_own_atom_eV": {"r²SCAN": -0.18, "PBEsol": -0.22, "RPBE": -0.17}, "barrier_of_the_host's_own_atom_eV": {"r²SCAN": 0.29, "PBEsol": 0.47, "RPBE": 0.35}, "vacancy's_formation_energy_with_no_guest_eV": {"r²SCAN": 2.66, "PBEsol": 2.77, "RPBE": 2.37}, "log10_of_the_hop's_rate_per_s": {"100 °C": {"r²SCAN": 9.5, "PBEsol": 8.0, "RPBE": 8.7, "spread": 1.5}, "400 °C": {"r²SCAN": 11.3, "PBEsol": 10.5, "RPBE": 10.8, "spread": 0.8}}, "in_r²SCAN": {"with_no_vacancy": {"distance_from_the_site_Å": 0.0, "neighbours": {"N": {"count": 3, "shortest_Å": 2.05, "mean_Å": 2.12}, "Ta": {"count": 10, "shortest_Å": 2.75, "mean_Å": 3.06}}, "charge_e": 1.0, "volume_Å³": 14.9, "moment_μB": 0.0}, "at_the_start": {"neighbours": {"N": {"count": 4, "shortest_Å": 2.04, "mean_Å": 2.22}, "Ta": {"count": 8, "shortest_Å": 2.69, "mean_Å": 2.98}}, "charge_e": 1.17, "volume_Å³": 15.8, "moment_μB": 0.0, "atoms_near": "N 0.95 1.17 -1.37; N -1.52 0.34 -1.46; N 0.26 -0.96 1.91; N 1.42 -1.49 -1.49; Ta 1.66 -1.98 0.75; Ta 0.07 -0.39 -2.78; Ta -2.87 -0.25 0.03; Ta -0.93 2.40 -1.34; Ta -1.43 0.56 2.60; Ta -1.48 -2.21 1.54; Ta 2.90 0.03 -1.15; Ta 1.65 0.23 2.87; N -2.92 1.36 1.41; N 0.21 1.67 3.13"}, "at_the_top": {"neighbours": {"N": {"count": 4, "shortest_Å": 2.02, "mean_Å": 2.31}, "Ta": {"count": 9, "shortest_Å": 2.83, "mean_Å": 3.1}}, "charge_e": 1.11, "volume_Å³": 16.2, "moment_μB": 0.0, "atoms_near": "N 0.65 0.54 -1.84; N 0.01 -1.60 1.50; N -1.76 -0.24 -1.77; N -0.15 1.03 2.30; Ta 1.32 -2.50 0.20; Ta -1.22 1.80 -1.87; Ta 1.41 -0.41 2.50; Ta -1.81 -0.10 2.30; Ta 2.58 -0.61 -1.68; Ta -0.27 -1.06 -3.03; Ta -3.08 -0.86 -0.40; N 1.24 -2.22 -2.03; Ta 2.97 1.39 0.49; N -3.16 0.74 0.99; Ta -1.76 -2.79 1.17; N 1.64 2.89 1.13"}, "moving_most_across_the_top": "the guest", "at_the_end": {"neighbours": {"N": {"count": 3, "shortest_Å": 2.14, "mean_Å": 2.31}, "Ta": {"count": 10, "shortest_Å": 2.63, "mean_Å": 3.12}}, "charge_e": 0.82, "volume_Å³": 16.6, "moment_μB": 0.0}, "jump_Å": 3.33, "neighbours_left_behind": 9, "other_atoms_that_moved_over_1_Å": [], "band": [[0.0, 0.0], [0.8, 0.22], [1.4, 0.02], [1.9, -0.6], [2.1, -0.8], [2.1, -0.78], [2.1], [2.5, -0.46], [2.8, -0.63], [3.2, -0.96], [3.3, -1.12]], "moved_with_spin": false, "rise_in_the_cell's_pressure_from_start_to_top_GPa": -0.2, "estimated_change_at_a_relaxed_volume_eV": {"barrier": -0.01}}}, {"hop": 2, "cell": 1, "between_sites_of": "Ta", "no_binding": "Beside the vacancy the guest led to an arrangement that is lower for the host's own atom too, and that gain would count as binding.", "doubts": ["Some of these results are doubtful; see the notes after them."], "barrier_eV": {"r²SCAN": 1.0, "PBEsol": 1.09, "RPBE": 1.07}, "end_over_start_eV": {"r²SCAN": 0.27, "PBEsol": 0.26, "RPBE": 0.21}, "substitution_energy_eV": {"r²SCAN": -0.12, "PBEsol": -0.12, "RPBE": -0.13}, "barrier_of_the_host's_own_atom_eV": {"r²SCAN": 1.17, "PBEsol": 1.09, "RPBE": 1.15}, "vacancy's_formation_energy_with_no_guest_eV": {"PBEsol": 1.79, "RPBE": 1.34}, "log10_of_the_hop's_rate_per_s": {"100 °C": {"r²SCAN": -0.6, "PBEsol": -1.9, "RPBE": -1.5, "spread": 1.3}, "400 °C": {"r²SCAN": 5.7, "PBEsol": 5.0, "RPBE": 5.2, "spread": 0.7}}, "in_r²SCAN": {"with_no_vacancy": {"distance_from_the_site_Å": 0.0, "neighbours": {"N": {"count": 4, "shortest_Å": 2.05, "mean_Å": 2.16}, "Ta": {"count": 12, "shortest_Å": 2.75, "mean_Å": 3.15}}, "charge_e": 1.41, "volume_Å³": 13.0, "moment_μB": 0.0}, "at_the_start": {"neighbours": {"N": {"count": 4, "shortest_Å": 2.02, "mean_Å": 2.15}, "Ta": {"count": 11, "shortest_Å": 2.78, "mean_Å": 3.16}}, "charge_e": 1.4, "volume_Å³": 13.8, "moment_μB": 0.0, "atoms_near": "N 1.99 0.10 -0.31; N -1.50 1.43 -0.18; N -1.64 -1.33 -0.65; N -0.76 -0.15 2.16; Ta -1.57 -1.87 1.33; Ta -0.55 1.84 -2.16; Ta 2.39 -1.80 -0.61; Ta 2.12 1.94 -1.10; Ta -0.27 -2.82 -1.30; Ta 2.71 0.48 1.54; Ta -0.32 3.13 0.33; Ta -2.39 1.23 1.80; Ta -1.97 -0.49 -2.53; Ta 0.19 1.67 2.93"}, "at_the_top": {"neighbours": {"N": {"count": 4, "shortest_Å": 2.08, "mean_Å": 2.26}, "Ta": {"count": 8, "shortest_Å": 2.59, "mean_Å": 3.04}}, "charge_e": 1.13, "volume_Å³": 14.8, "moment_μB": 0.0}, "moving_most_across_the_top": "the guest", "at_the_end": {"neighbours": {"N": {"count": 3, "shortest_Å": 2.04, "mean_Å": 2.11}, "Ta": {"count": 9, "shortest_Å": 2.68, "mean_Å": 3.01}}, "charge_e": 1.18, "volume_Å³": 14.1, "moment_μB": 0.0}, "jump_Å": 2.58, "neighbours_left_behind": 9, "other_atoms_that_moved_over_1_Å": ["N 1.0"], "band": [[0.0, 0.0], [0.3, 0.31], [1.0, 1.05], [1.7, 0.63], [2.1, 0.17], [2.2, 0.11], [2.2, -0.11], [2.4, 0.07], [2.6, 0.21]], "band's_warnings": ["neb_end_point"], "moved_with_spin": false, "rise_in_the_cell's_pressure_from_start_to_top_GPa": -0.43, "estimated_change_at_a_relaxed_volume_eV": {"barrier": -0.02}}, "notes_on_the_results": {"doubts": ["At the start, a host atom lies over 1 Å from its place in the hop of the host's own atom."]}}, {"hop": 3, "cell": 2, "between_sites_of": "Ta", "barrier_eV": {"r²SCAN": 0.64, "PBEsol": 0.59, "RPBE": 0.62}, "end_over_start_eV": {"r²SCAN": -0.32, "PBEsol": -0.37, "RPBE": -0.14}, "substitution_energy_eV": {"r²SCAN": -0.08, "PBEsol": -0.06, "RPBE": -0.07}, "binding_to_the_vacancy_eV": {"r²SCAN": 0.08, "PBEsol": 0.14, "RPBE": 0.04}, "activation_over_the_host's_own_atom_eV": {"r²SCAN": -0.17, "PBEsol": -0.14, "RPBE": -0.13}, "barrier_of_the_host's_own_atom_eV": {"r²SCAN": 0.72, "PBEsol": 0.58, "RPBE": 0.71}, "vacancy's_formation_energy_with_no_guest_eV": {"r²SCAN": 1.71, "PBEsol": 1.98, "RPBE": 1.4}, "log10_of_the_hop's_rate_per_s": {"100 °C": {"r²SCAN": 4.3, "PBEsol": 5.0, "RPBE": 4.5, "spread": 0.7}, "400 °C": {"r²SCAN": 8.4, "PBEsol": 8.7, "RPBE": 8.5, "spread": 0.3}}, "in_r²SCAN": {"with_no_vacancy": {"distance_from_the_site_Å": 0.0, "neighbours": {"N": {"count": 3, "shortest_Å": 2.15, "mean_Å": 2.34}, "Ta": {"count": 9, "shortest_Å": 2.69, "mean_Å": 2.93}}, "charge_e": 0.55, "volume_Å³": 16.2, "moment_μB": 0.0}, "at_the_start": {"neighbours": {"N": {"count": 2, "shortest_Å": 2.16, "mean_Å": 2.2}, "Ta": {"count": 10, "shortest_Å": 2.82, "mean_Å": 3.21}}, "charge_e": 0.76, "volume_Å³": 19.0, "moment_μB": 0.0}, "at_the_top": {"neighbours": {"N": {"count": 2, "shortest_Å": 2.13, "mean_Å": 2.31}, "Ta": {"count": 9, "shortest_Å": 2.65, "mean_Å": 3.1}}, "charge_e": 0.64, "volume_Å³": 18.8, "moment_μB": 0.0}, "moving_most_across_the_top": "Ta, 2.9 Å from the guest", "at_the_end": {"neighbours": {"N": {"count": 3, "shortest_Å": 2.2, "mean_Å": 2.28}, "Ta": {"count": 12, "shortest_Å": 2.63, "mean_Å": 3.24}}, "charge_e": 1.01, "volume_Å³": 16.8, "moment_μB": 0.0}, "jump_Å": 1.85, "neighbours_left_behind": 5, "other_atoms_that_moved_over_1_Å": [], "band": [[0.0, 0.0], [0.1, 0.08], [0.4, 0.32], [0.7], [1.0, 0.68], [1.3, 0.65], [1.6, 0.25], [1.9, -0.02]], "moved_with_spin": false, "rise_in_the_cell's_pressure_from_start_to_top_GPa": -0.78, "estimated_change_at_a_relaxed_volume_eV": {"barrier": -0.02}}}, {"hop": 4, "cell": 3, "between_sites_of": "Ta", "barrier_eV": {"r²SCAN": 0.38, "PBEsol": 0.54, "RPBE": 0.38}, "end_over_start_eV": {"r²SCAN": -1.13, "PBEsol": -0.65, "RPBE": -1.14}, "substitution_energy_eV": {"r²SCAN": -0.08, "PBEsol": -0.08, "RPBE": -0.09}, "binding_to_the_vacancy_eV": {"r²SCAN": 0.03, "PBEsol": 0.02, "RPBE": 0.02}, "activation_over_the_host's_own_atom_eV": {"r²SCAN": -0.15, "PBEsol": -0.09, "RPBE": -0.11}, "barrier_of_the_host's_own_atom_eV": {"r²SCAN": 0.5, "PBEsol": 0.61, "RPBE": 0.48}, "vacancy's_formation_energy_with_no_guest_eV": {"PBEsol": 2.78, "RPBE": 2.59}, "log10_of_the_hop's_rate_per_s": {"100 °C": {"r²SCAN": 7.8, "PBEsol": 5.6, "RPBE": 7.7, "spread": 2.2}, "400 °C": {"r²SCAN": 10.3, "PBEsol": 9.1, "RPBE": 10.3, "spread": 1.2}}, "in_r²SCAN": {"with_no_vacancy": {"distance_from_the_site_Å": 0.0, "neighbours": {"N": {"count": 5, "shortest_Å": 2.17, "mean_Å": 2.19}, "Ta": {"count": 9, "shortest_Å": 2.78, "mean_Å": 3.06}}, "volume_Å³": 12.5, "moment_μB": 0.0}, "at_the_start": {"neighbours": {"N": {"count": 5, "shortest_Å": 2.09, "mean_Å": 2.19}, "Ta": {"count": 9, "shortest_Å": 2.84, "mean_Å": 3.2}}, "charge_e": 1.7, "volume_Å³": 13.4, "moment_μB": 0.0, "atoms_near": "N -0.77 -1.83 0.65; N -1.73 1.18 0.55; N 2.14 -0.31 -0.49; N -0.72 -0.69 -2.01; N 1.02 2.00 0.26; Ta 2.44 0.80 1.20; Ta 1.55 -1.30 -2.12; Ta -2.17 1.15 -1.61; Ta -2.74 -0.74 1.12; Ta -0.74 -2.70 -1.26; Ta -0.61 3.07 -0.30; Ta -0.03 0.60 -3.52; Ta -1.41 2.04 2.58"}, "at_the_top": {"neighbours": {"N": {"count": 4, "shortest_Å": 2.12, "mean_Å": 2.21}, "Ta": {"count": 11, "shortest_Å": 2.66, "mean_Å": 3.33}}, "charge_e": 1.44, "volume_Å³": 15.4, "moment_μB": 0.0, "atoms_near": "N -0.87 -1.94 -0.04; N -1.78 1.15 -0.19; N 0.96 1.99 -0.48; N 2.00 -0.29 -1.17; Ta 2.49 0.82 0.46; Ta -2.82 -0.80 0.38; N -0.83 -0.76 -2.81; Ta -1.54 2.01 1.83; Ta -0.70 3.03 -1.01; Ta 1.38 -1.24 -2.81; Ta 0.87 -3.27 0.55; Ta -2.28 1.12 -2.32; Ta -0.87 -2.70 -1.97; Ta 1.07 1.07 3.17"}, "moving_most_across_the_top": "the guest", "at_the_end": {"neighbours": {"N": {"count": 1, "shortest_Å": 2.13, "mean_Å": 2.13}, "Ta": {"count": 10, "shortest_Å": 2.8, "mean_Å": 3.0}}, "charge_e": 0.55, "volume_Å³": 17.3, "moment_μB": 0.1, "cell's_moment_μB": 0.3}, "jump_Å": 2.59, "neighbours_left_behind": 9, "other_atoms_that_moved_over_1_Å": [], "band": [[0.0, 0.0], [0.7, 0.36], [1.2, 0.27], [1.5, 0.22], [2.0, -0.29], [2.4, -0.9], [2.6, -1.04]], "moved_with_spin": false, "rise_in_the_cell's_pressure_from_start_to_top_GPa": 0.2, "estimated_change_at_a_relaxed_volume_eV": {"barrier": 0.0}}}], "run_times": ["r²SCAN relaxations and elastic bands in our DFT code, for a hop into a vacancy, 4 runs (107 atoms): 40 to 65 s each on one H200.", "searches for lower electronic states, and single points in r²SCAN, PBEsol and RPBE, in our DFT code, 6 runs (107 to 108 atoms): 59 to 171 s each on one H200.", "a search for paths on the learned potential PET-MAD-S 1.6, 4 runs (107 atoms): 789 to 928 s each on 4 vCPUs (AMD EPYC).", "r²SCAN relaxations and elastic bands in our DFT code, for a hop into a vacancy, 4 runs (107 atoms): 571 to 1,785 s each on 16 vCPUs (AMD EPYC, Intel Xeon).", "searches for lower electronic states, and single points in r²SCAN, PBEsol and RPBE, in our DFT code, 8 runs (107 to 108 atoms): 3,207 to 12,313 s each on 16 vCPUs (AMD EPYC, AMD EPYC 9755, Intel Xeon).", "r²SCAN relaxations in our DFT code, of a guest on the host's site, 4 runs (108 atoms): 189 to 254 s each on 8 vCPUs (AMD EPYC).", "r²SCAN relaxation of an element's crystal in our DFT code, 2 runs (1 atoms): 9 to 11 s each on 8 vCPUs (AMD EPYC).", "PBEsol relaxation of an element's crystal in our DFT code, 2 runs (1 atoms): 7 to 8 s each on 8 vCPUs (AMD EPYC).", "RPBE relaxation of an element's crystal in our DFT code, 2 runs (1 atoms): 6 to 9 s each on 8 vCPUs (AMD EPYC).", "searches for lower electronic states, and single points in r²SCAN, PBEsol and RPBE, in our DFT code (108 atoms): 56 s on one H100."]}